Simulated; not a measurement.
{"material": "C2/m Ti₈Se₃(001) on Pm-3m CoAl(110)", "family": "joints between two conductors", "design": {"substrate": "CoAl", "film": "Ti8Se3", "fit": 1}, "method": "One abrupt interface between two stoichiometric slabs in vacuum, at 0 K, with the film strained to the substrate. Indices are on the axes of each space group's standard setting. Each crystal was relaxed beforehand in r²SCAN+rVV10 in VASP. The learned potential PET-MAD ranked its faces and endings, and with D3 chose the arrangement, and but for magnetic metals and some other magnets set the film's thinning and inner displacements and each slab's far face, which DFT holds as they are. r²SCAN+rVV10 in our DFT code (PAW, 480 eV, dipole correction) relaxed up to 6 Å on each side of the interface, and the same atoms of each slab alone, for up to three pairs of endings. The values are those of the pair with the highest work of separation less the cost of its two cuts, which is the potential's less what the bare slabs gain in DFT.", "check_against_measurements": {"summary": "The works were compared with published values for 30 pairs. The 6 pairs of solid elements, whose values rest on estimated surface energies, were 0.27 J/m² off (root mean square), but the 24 of a metal on a carbide, nitride or boride, mostly measured as liquid drops and then raised by 28% (the median by which the solid metals' calculated surface energies exceed their liquids' measured surface tensions), were 1.3 J/m² too high on average, and their differences hardly beat predicting none (1.15 against 1.26 J/m²). The work functions of 41 faces, nearly all of elements, were 0.31 eV off, and 0.11 eV too low on average. Works between other compounds, and the distance, are unchecked. About a fifth of the library was added after this comparison: most of its magnets, ordered alloys and semimetals, every crystal of over 24 atoms, and those with Pr, Nd or a noble gas.", "properties": {"work of separation": {"bar": "missed, with an error in a change of 1.18 J/m², against a bar of 0.45 and 1.44 for predicting no change", "least_change_taken_as_resolved": "1.45 J/m²"}, "contact potential": {"bar": "missed, with an error in a change of 0.41 eV, against a bar of 0.30 and 0.82 for predicting no change", "least_change_taken_as_resolved": "0.45 eV"}}}, "warnings": ["Only those faces of Ti₈Se₃ that have small cells were tried, so it may have one of lower energy.", "Nothing tests how far the two crystals would react in time, or whether this interface could be grown. Other faces, endings or oxygen contents can give very different values."], "substrate": {"formula": "CoAl", "space_group": "Pm-3m", "lattice_lengths_A": [2.817, 2.817, 2.817], "face": "(110)", "cells_in_the_ending": 1, "outer_planes_before_relaxing": "CoAl, CoAl at 2.0 Å", "on_the_relaxed_bare_face": "each element's outermost atom lies at a depth of 0.0 Å for Al and 0.2 Å for Co", "bare_work_function_eV": 4.99}, "film": {"formula": "Ti8Se3", "space_group": "C2/m", "lattice_lengths_A": [25.433, 3.429, 19.602], "face": "(001)", "cells_in_the_ending": 1, "outer_planes_before_relaxing": "Ti, Ti₂Se at 0.6 Å, Se at 1.2 Å, Ti at 1.6 Å", "on_the_relaxed_bare_face": "each element's outermost atom lies at a depth of 0.0 Å for Se and 0.2 Å for Ti", "note": "The lattice lengths are the unstrained crystal's, and the bare levels the strained film's.", "bare_work_function_eV": 3.7}, "fit": "2 cells of Ti₈Se₃(001) on 8 of CoAl(110), with [010] along [1-12], in 89.7 Å² and 184 atoms; the film is strained by +3.9% and −0.9% in the plane and −1.1% along its normal", "values": {"work_of_separation_J_per_m2": 3.15, "shortest_distance_across_A": 2.18, "contact_potential_eV": -1.29}, "standard_errors": {}, "definitions": {"work_of_separation_J_per_m2": "The energy to part the interface into two relaxed slabs, with the film still strained.", "shortest_distance_across_A": "The shortest distance between an atom of the substrate and one of the film.", "contact_potential_eV": "The film's work function less the substrate's, on the bare faces that join."}, "search": ["the learned potential PET-MAD, with D3's dispersion, relaxed 30 placings of 3 pairs of endings, and has a work of separation of 3.37 J/m² for this one", "CoAl ends, before relaxing and in one cell of its face, in CoAl, CoAl at 2.0 Å", "Ti₈Se₃ ends, before relaxing and in one cell of its face, in Ti, Ti₂Se at 0.6 Å, Se at 1.2 Å, Ti at 1.6 Å"], "other_endings": ["in the same DFT with Ti₈Se₃ ending in TiSe, Se at 0.3 Å, Ti at 0.7 Å, Ti at 1.1 Å, which ranks 0.65 J/m² behind: contact potential −0.90 eV and work of separation 2.50 J/m², with a bare work function of 4.09 eV for Ti₈Se₃ and Ti–Co nearest across (its joined cell's furthest atom, of Ti, moved 0.59 Å)", "in the same DFT with Ti₈Se₃ ending in TiSe, Ti at 0.9 Å, Ti₂Se at 1.5 Å, Se at 2.1 Å (the cut goes through a plane of TiSe₂, and leaves it partly filled, with TiSe), which ranks 0.67 J/m² behind: contact potential −1.58 eV and work of separation 2.49 J/m², with a bare work function of 3.41 eV for Ti₈Se₃ and Ti–Co nearest across (its joined cell's furthest atom, of Ti, moved 1.19 Å)"], "bonding": "shortest distance across 2.18 Å (Ti–Co, the film's atom first); contacts within 1.17 times their covalent radii and 0.7 Å of both atoms' shortest: Ti–Co 10.0 per nm² at 2.18–3.14 Å, Se–Co 2.2 per nm² at 2.39–2.52 Å, Ti–Al 11.1 per nm² at 2.61–3.02 Å, Se–Al 2.2 per nm² at 2.72–2.79 Å", "structure": {"cell_A": [[5.633, 3.983, 0.0], [-5.633, 11.949, 0.0], [0.0, 0.0, 40.32]], "symbols": "Co Al Co Al Co Al Co Al Co Al Co Al Co Al Co Al Co Al Co Al Co Al Co Al Co Al Co Al Co Al Co Al Co Al Co Al Co Al Co Al Co Al Co Al Co Al Co Al Co Al Co Al Co Al Co Al Co Al Co Al Co Al Co Al Co Al Co Al Co Al Co Al Co Al Co Al Co Al Co Al Co Al Co Al Co Al Co Al Co Al Co Al Co Al Co Al Ti Se Se Ti Ti Ti Ti Ti Ti Se Se Ti Ti Ti Ti Ti Ti Se Se Ti Ti Se Ti Ti Se Ti Ti Ti Ti Ti Ti Se Se Ti Ti Ti Ti Ti Ti Se Ti Ti Se Ti Ti Se Se Ti Ti Ti Ti Ti Ti Se Se Ti Ti Ti Ti Ti Ti Se Se Ti Ti Se Ti Ti Se Ti Ti Ti Ti Ti Ti Se Se Ti Ti Ti Ti Ti Ti Se Ti Ti Se Ti", "substrate_atoms": 96, "positions_from_the_learned_potential_A": [[-2.82, 9.96, 6.78], [-1.41, 7.97, 6.62], [-2.82, 7.97, 8.71], [-1.41, 9.96, 8.67], [-2.82, 9.96, 10.67], [-1.41, 7.97, 10.66], [-2.8, 7.96, 12.64], [-1.41, 9.95, 12.63], [-2.83, 9.95, 14.58], [-1.4, 7.95, 14.68], [-2.9, 8.01, 16.63], [-1.42, 9.97, 16.5], [2.82, 1.99, 6.78], [-1.41, 11.95, 6.62], [-2.82, 11.95, 8.71], [-1.41, 13.94, 8.67], [-2.82, 13.94, 10.67], [-1.41, 11.95, 10.66], [-2.83, 11.95, 12.64], [-1.42, 13.95, 12.63], [2.8, 2.0, 14.6], [-1.46, 11.95, 14.6], [-2.81, 11.92, 16.77], [-1.37, 13.92, 16.51], [0.0, 1.99, 6.78], [-4.22, 11.95, 6.62], [-5.63, 11.95, 8.71], [1.41, 1.99, 8.67], [0.0, 1.99, 10.67], [-4.23, 11.95, 10.66], [-0.0, 0.01, 12.65], [1.4, 2.0, 12.64], [0.02, 2.01, 14.6], [-4.23, 11.97, 14.67], [5.59, 4.03, 16.64], [1.46, 2.03, 16.66], [0.0, 5.98, 6.78], [1.41, 3.99, 6.62], [0.0, 3.98, 8.71], [1.41, 5.97, 8.67], [0.0, 5.97, 10.67], [1.41, 3.98, 10.66], [0.0, 3.99, 12.66], [1.4, 5.98, 12.66], [0.01, 5.99, 14.68], [1.43, 4.0, 14.68], [-0.02, 4.02, 16.62], [1.44, 5.98, 16.74], [0.0, 9.96, 6.78], [1.41, 7.97, 6.62], [0.0, 7.97, 8.71], [1.41, 9.96, 8.67], [0.0, 9.96, 10.67], [1.41, 7.97, 10.66], [0.0, 7.96, 12.66], [1.42, 9.94, 12.64], [0.0, 9.94, 14.59], [1.42, 7.95, 14.71], [-0.0, 7.96, 16.73], [1.42, 9.91, 16.57], [0.0, 13.94, 6.78], [1.41, 11.95, 6.62], [0.0, 11.95, 8.71], [-4.22, 9.96, 8.67], [0.0, 13.94, 10.67], [1.41, 11.95, 10.66], [-0.0, 11.94, 12.63], [-4.23, 9.96, 12.62], [-0.01, 13.94, 14.54], [1.44, 11.94, 14.57], [0.01, 11.92, 16.41], [-4.32, 10.0, 16.51], [2.82, 5.98, 6.78], [4.23, 3.99, 6.62], [2.82, 3.98, 8.71], [4.22, 5.97, 8.67], [2.82, 5.97, 10.67], [4.22, 3.98, 10.66], [2.81, 3.99, 12.65], [4.22, 5.98, 12.65], [2.81, 5.98, 14.62], [4.21, 3.99, 14.64], [2.85, 4.0, 16.74], [4.32, 6.02, 16.54], [-2.82, 5.98, 6.78], [-1.41, 3.99, 6.62], [2.82, 7.97, 8.71], [-1.41, 5.97, 8.67], [-2.82, 5.97, 10.67], [-1.41, 3.98, 10.66], [2.82, 7.97, 12.66], [-1.4, 5.97, 12.66], [-2.8, 5.97, 14.64], [-1.43, 3.99, 14.66], [2.85, 7.94, 16.82], [-1.39, 5.98, 16.71], [1.73, 11.68, 33.46], [1.39, 9.12, 33.7], [-1.01, 3.3, 33.43], [0.33, 1.24, 32.76], [-0.9, 12.55, 32.75], [-2.23, 5.2, 32.08], [3.52, 5.85, 31.62], [0.74, 10.16, 31.39], [-0.3, 14.96, 31.15], [1.1, 12.69, 31.16], [-1.29, 3.73, 29.94], [0.21, 1.41, 29.88], [1.9, 8.25, 29.72], [-0.84, 12.54, 29.48], [2.09, 11.16, 29.13], [3.54, 5.8, 28.46], [-0.47, 15.21, 28.1], [0.97, 12.98, 27.68], [1.23, 9.37, 27.44], [-1.89, 4.68, 27.37], [-0.04, 1.81, 26.55], [3.13, 6.44, 25.97], [-0.93, 12.77, 25.94], [1.95, 11.41, 25.88], [-0.57, 15.41, 25.4], [1.75, 8.58, 24.98], [-1.28, 3.77, 24.07], [0.26, 10.82, 23.8], [0.44, 13.76, 23.59], [0.58, 0.85, 23.52], [-2.74, 5.99, 22.94], [3.78, 5.44, 22.87], [1.54, 12.06, 21.93], [2.49, 7.49, 21.66], [-0.93, 12.66, 21.39], [4.84, 3.69, 21.25], [-0.59, 2.6, 20.91], [1.07, 9.77, 20.73], [-2.06, 4.61, 19.25], [0.25, 14.02, 19.53], [3.35, 5.57, 18.88], [0.56, 0.65, 18.88], [-3.26, 7.06, 18.84], [-0.23, 11.7, 18.54], [-1.09, 9.69, 33.46], [-1.43, 7.12, 33.7], [1.81, 5.29, 33.43], [3.15, 3.24, 32.76], [-3.72, 10.56, 32.75], [0.59, 7.19, 32.08], [0.7, 3.86, 31.62], [-2.08, 8.16, 31.39], [-3.12, 12.96, 31.15], [-1.71, 10.7, 31.16], [1.52, 5.72, 29.94], [3.02, 3.4, 29.88], [-0.92, 6.26, 29.72], [-3.65, 10.55, 29.48], [-0.72, 9.17, 29.13], [0.72, 3.81, 28.46], [-3.28, 13.22, 28.1], [-1.85, 10.99, 27.68], [-1.59, 7.38, 27.44], [0.92, 6.67, 27.37], [2.78, 3.8, 26.55], [0.31, 4.45, 25.97], [-3.75, 10.77, 25.94], [-0.87, 9.42, 25.88], [-3.39, 13.42, 25.4], [-1.07, 6.58, 24.98], [1.53, 5.76, 24.07], [-2.56, 8.83, 23.8], [-2.38, 11.77, 23.59], [3.39, 2.85, 23.52], [0.1, 7.95, 22.9], [0.94, 3.43, 22.87], [-1.25, 10.07, 21.92], [-0.43, 5.46, 21.61], [-3.72, 10.66, 21.39], [2.02, 1.67, 21.26], [2.19, 4.61, 21.01], [-1.77, 7.81, 20.75], [0.91, 6.89, 19.4], [-2.6, 12.06, 19.47], [0.83, 3.89, 18.75], [3.37, 2.67, 18.93], [-0.45, 8.99, 18.83], [-2.96, 9.63, 18.74]], "relaxed_positions_A": [[-2.82, 9.96, 6.78], [-1.41, 7.97, 6.62], [-2.82, 7.97, 8.71], [-1.41, 9.96, 8.67], [-2.82, 9.96, 10.67], [-1.41, 7.97, 10.66], [-2.8, 7.97, 12.65], [-1.4, 9.95, 12.64], [-2.83, 9.96, 14.59], [-1.39, 7.97, 14.7], [-2.89, 8.03, 16.65], [-1.43, 10.0, 16.53], [2.82, 1.99, 6.78], [-1.41, 11.95, 6.62], [-2.82, 11.95, 8.71], [-1.41, 13.94, 8.67], [-2.82, 13.94, 10.67], [-1.41, 11.95, 10.66], [-2.83, 11.95, 12.65], [-1.42, 13.96, 12.63], [2.81, 2.02, 14.62], [-1.45, 11.97, 14.61], [-2.82, 11.95, 16.73], [-1.35, 13.93, 16.53], [0.0, 1.99, 6.78], [-4.22, 11.95, 6.62], [-5.63, 11.95, 8.71], [1.41, 1.99, 8.67], [0.0, 1.99, 10.67], [-4.23, 11.95, 10.66], [0.0, 0.02, 12.65], [1.41, 2.01, 12.65], [0.03, 2.03, 14.63], [-4.22, 11.98, 14.68], [5.59, 4.06, 16.65], [1.48, 2.05, 16.69], [0.0, 5.98, 6.78], [1.41, 3.99, 6.62], [0.0, 3.98, 8.71], [1.41, 5.97, 8.67], [0.0, 5.97, 10.67], [1.41, 3.98, 10.66], [0.01, 4.0, 12.68], [1.41, 5.99, 12.67], [0.02, 6.0, 14.69], [1.44, 4.02, 14.71], [0.02, 4.07, 16.68], [1.47, 6.0, 16.78], [0.0, 9.96, 6.78], [1.41, 7.97, 6.62], [0.0, 7.97, 8.71], [1.41, 9.96, 8.67], [0.0, 9.96, 10.67], [1.41, 7.97, 10.66], [0.01, 7.97, 12.67], [1.42, 9.95, 12.65], [0.0, 9.96, 14.61], [1.42, 7.96, 14.72], [-0.01, 7.98, 16.76], [1.42, 9.93, 16.6], [0.0, 13.94, 6.78], [1.41, 11.95, 6.62], [0.0, 11.95, 8.71], [-4.22, 9.96, 8.67], [0.0, 13.94, 10.67], [1.41, 11.95, 10.66], [-0.0, 11.95, 12.64], [-4.23, 9.97, 12.62], [-0.0, 13.96, 14.56], [1.43, 11.95, 14.6], [0.01, 11.93, 16.46], [-4.31, 10.02, 16.55], [2.82, 5.98, 6.78], [4.23, 3.99, 6.62], [2.82, 3.98, 8.71], [4.22, 5.97, 8.67], [2.82, 5.97, 10.67], [4.22, 3.98, 10.66], [2.81, 4.0, 12.66], [4.23, 5.99, 12.66], [2.83, 6.0, 14.67], [4.22, 4.01, 14.66], [2.88, 4.03, 16.77], [4.34, 6.08, 16.62], [-2.82, 5.98, 6.78], [-1.41, 3.99, 6.62], [2.82, 7.97, 8.71], [-1.41, 5.97, 8.67], [-2.82, 5.97, 10.67], [-1.41, 3.98, 10.66], [2.82, 7.98, 12.68], [-1.39, 5.98, 12.67], [-2.8, 5.98, 14.67], [-1.41, 4.01, 14.69], [2.87, 7.98, 16.8], [-1.38, 6.0, 16.74], [1.68, 11.63, 33.58], [1.34, 9.06, 33.83], [-1.06, 3.25, 33.56], [0.28, 1.19, 32.89], [-0.95, 12.5, 32.88], [-2.28, 5.15, 32.21], [3.47, 5.8, 31.74], [0.69, 10.1, 31.51], [-0.35, 14.9, 31.27], [1.05, 12.64, 31.28], [-1.34, 3.68, 30.07], [0.16, 1.36, 30.01], [1.85, 8.2, 29.84], [-0.89, 12.49, 29.6], [2.04, 11.11, 29.26], [3.49, 5.75, 28.58], [-0.52, 15.16, 28.23], [0.92, 12.93, 27.81], [1.18, 9.32, 27.56], [-1.94, 4.63, 27.49], [-0.09, 1.76, 26.68], [3.08, 6.39, 26.1], [-0.98, 12.71, 26.07], [1.9, 11.36, 26.01], [-0.62, 15.36, 25.53], [1.7, 8.52, 25.11], [-1.33, 3.72, 24.19], [0.21, 10.76, 23.92], [0.39, 13.71, 23.72], [0.54, 0.78, 23.61], [-2.77, 5.91, 23.08], [3.73, 5.37, 22.97], [1.5, 11.99, 22.04], [2.42, 7.46, 21.72], [-0.97, 12.61, 21.51], [4.79, 3.67, 21.26], [-0.67, 2.58, 21.0], [1.05, 9.71, 20.83], [-2.09, 4.5, 19.26], [0.22, 13.94, 19.62], [3.39, 5.39, 18.95], [0.6, 0.49, 18.84], [-3.31, 7.02, 18.93], [-0.25, 11.63, 18.6], [-1.14, 9.64, 33.58], [-1.48, 7.07, 33.83], [1.76, 5.24, 33.56], [3.1, 3.18, 32.89], [-3.77, 10.51, 32.88], [0.54, 7.14, 32.21], [0.65, 3.8, 31.74], [-2.13, 8.11, 31.51], [-3.17, 12.91, 31.27], [-1.76, 10.65, 31.28], [1.47, 5.67, 30.07], [2.97, 3.35, 30.01], [-0.97, 6.2, 29.84], [-3.7, 10.5, 29.6], [-0.77, 9.12, 29.26], [0.67, 3.76, 28.58], [-3.33, 13.17, 28.23], [-1.9, 10.94, 27.81], [-1.64, 7.32, 27.56], [0.87, 6.62, 27.49], [2.73, 3.75, 26.68], [0.26, 4.4, 26.1], [-3.8, 10.72, 26.07], [-0.92, 9.36, 26.01], [-3.44, 13.37, 25.53], [-1.12, 6.53, 25.11], [1.49, 5.71, 24.19], [-2.61, 8.77, 23.92], [-2.43, 11.72, 23.72], [3.36, 2.77, 23.62], [0.08, 7.87, 23.03], [0.9, 3.36, 22.99], [-1.29, 9.99, 22.03], [-0.49, 5.41, 21.68], [-3.77, 10.61, 21.49], [1.96, 1.61, 21.33], [2.11, 4.57, 21.08], [-1.81, 7.72, 20.85], [0.84, 6.74, 19.5], [-2.6, 11.96, 19.6], [0.77, 3.73, 18.85], [3.31, 2.52, 18.97], [-0.47, 8.91, 18.91], [-2.97, 9.57, 18.76]], "largest_force_eV_per_A": 0.055}, "run_times": ["structure search with the learned potential PET-MAD and D3 (184 atoms): 226 s on 16 vCPUs (Intel Xeon).", "r²SCAN+rVV10 relaxation of a slab in our DFT code, 7 runs (88 to 184 atoms): 108 to 1,267 s each on 16 vCPUs (AMD EPYC).", "r²SCAN+rVV10 single point of a slab in our DFT code, 3 runs (184 atoms): 406 to 444 s each on 60 vCPUs (Intel Xeon).", "r²SCAN+rVV10 single point of a slab in our DFT code, 4 runs (88 to 96 atoms): 90 to 276 s each on 16 vCPUs (AMD EPYC)."]}